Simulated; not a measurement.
{"material": "amorphous Zr₁O₁.₄₅N₀.₃₆ on InGaSb₂", "family": "amorphous insulators on silicon, germanium and other cubic channels", "design": {"channel": "InGaSb2", "host": "Zr", "guest": null, "share": 0.4, "nitrogen": 0.2}, "what": "one periodic stack of amorphous Zr₁O₁.₄₅N₀.₃₆ and InGaSb₂(001), with two interfaces", "formula": "Ga24In24Zr59N24O94Sb40", "method": "A stack is periodic, with two abrupt interfaces on InGaSb₂(001), and has no native oxide, interlayer, hydrogen or fixed charge. Both of the channel's faces end in Ga and In. The insulator has just enough extra anions to take the electrons of the faces' cut bonds. The channel is an unstrained, ordered cell of eight atoms, and not a random alloy. The insulator was melted and quenched between the faces by the learned potential PET-MAD, with every mass set to 25 u, under restraints that keep the channel whole, its back bonds free of anions, the anions apart and the film unpolarised. Then r²SCAN relaxed it for up to about eight steps at one k-point, with the channel's inner planes held, and lined up the two sides by the potentials at their atoms. The insulator's edges are medians over 6 cells of the glass alone, which PET-MAD quenched and r²SCAN relaxed. They are from PBE0 with 1/ε∞ of exact exchange, in one snapshot of PET-MAD's zero-point and 300 K vibrations. The channel's edges are HSE06's at r²SCAN's lattice, with the valence edge raised as spin–orbit coupling raises r²SCAN's. The code is our DFT code, but for the channel's lattice and spin–orbit shift and the glass's ε∞, which are VASP's.", "check_against_measurements": {"summary": "This method failed its check, against internal photoemission from one group on 12 channels and photoemission from seven groups on silicon. Between channels, a change in the insulator's conduction edge over the channel's valence edge was 0.68 eV off (root mean square), where 0.5 was allowed and predicting no change gives 0.70. A change of insulator was 0.69 eV off for electrons, against 0.64, and 0.87 for holes, against 0.92. Without silica, both were about twice as far off as predicting no change. Against internal photoemission, the conduction edges of insulators other than silica lay 0.5 eV too low on silicon, on average, and 0.5 eV too high on germanium. Barriers for holes were 0.7 eV too high on average, and Al₂O₃'s and HfO₂'s on silicon 0.9 to 2.3 eV too high. Nine of the alloy channels weren't compared, SiGe among them. The channel's gap, which the barrier for electrons subtracts, is unchecked, as are the density, the permittivity and the bonds.", "properties": {}}, "caveats": ["The potential feels no long-range field, and it sets where the ions near the interface end up, and so the interface's dipole. Melting eight pairs again in r²SCAN moved their mean barriers by up to 0.7 eV, and the standard errors leave that out.", "A stack has a gap if r²SCAN gives it over 0.3 eV at its one k-point. The others are averaged in, and the mean is unsound if they are the majority.", "By our own rule, a cell is partly crystallised if its cations' strongest Bragg peak is over half a perfect crystal's. Glassy ones have 0.15 to 0.4 of it, and some lie between.", "The hybrid's gaps of these glasses can miss those of real films by about 2 eV either way. Silica's is 9.9 eV against a measured 8.9 (Afanas'ev and Stesmans, 2000)."], "caution": "Some of these results are doubtful; see the notes after them.", "this_stack": {"electron_barrier_ev": 2.393, "hole_barrier_ev": 1.625, "r2scan_gap_at_one_k_point_ev": 1.017}, "mean_of_all_stacks": {"electron_barrier_ev": 2.057, "hole_barrier_ev": 1.962, "percent_with_a_gap": 100.0}, "partly_crystallised": false, "strongest_bragg_peak_of_the_cations": 0.178, "mean_atom_of_the_channel_faces": {"bonds_to_insulator_anions": 1.812, "bonds_to_insulator_cations": 0.188, "bonds_along_the_face": 0.0, "share_with_under_four_bonds": 0.25}, "largest_force_left_ev_angstrom": 0.072, "quench_ps": 13.8, "structure_from_learned_potential": {"lattice_angstrom": [[12.697, 0.0, 0.0], [0.0, 12.697, 0.0], [0.0, 0.0, 33.213]], "sites_fractional": [["Ga", 0.0542, 0.0339, 0.4723], ["In", 0.2352, 0.2468, 0.48], ["Ga", 0.9382, 0.4931, 0.4821], ["In", 0.2625, 0.7467, 0.4883], ["Ga", 0.4941, 0.987, 0.4809], ["In", 0.7838, 0.268, 0.4812], ["Ga", 0.5362, 0.5413, 0.4633], ["In", 0.7326, 0.7328, 0.4735], ["Sb", 0.1006, 0.3817, 0.4359], ["Sb", 0.3877, 0.1292, 0.4352], ["Sb", 0.1331, 0.868, 0.4341], ["Sb", 0.3742, 0.6266, 0.4277], ["Sb", 0.6191, 0.364, 0.4328], ["Sb", 0.8984, 0.1315, 0.429], ["Sb", 0.6076, 0.8723, 0.4277], ["Sb", 0.8823, 0.632, 0.4276], ["Ga", 0.0055, 0.2571, 0.3814], ["In", 0.2566, 0.0026, 0.3842], ["Ga", 0.009, 0.7564, 0.3826], ["In", 0.242, 0.4915, 0.3835], ["Ga", 0.5003, 0.2478, 0.3828], ["In", 0.7523, 0.0029, 0.3842], ["Ga", 0.4942, 0.7476, 0.3803], ["In", 0.7474, 0.496, 0.383], ["Sb", 0.1164, 0.125, 0.3345], ["Sb", 0.3836, 0.375, 0.3345], ["Sb", 0.1164, 0.625, 0.3345], ["Sb", 0.3836, 0.875, 0.3345], ["Sb", 0.6164, 0.125, 0.3345], ["Sb", 0.8836, 0.375, 0.3345], ["Sb", 0.6164, 0.625, 0.3345], ["Sb", 0.8836, 0.875, 0.3345], ["Ga", 0.0, 0.0, 0.2867], ["In", 0.25, 0.25, 0.2867], ["Ga", 0.0, 0.5, 0.2867], ["In", 0.25, 0.75, 0.2867], ["Ga", 0.5, 0.0, 0.2867], ["In", 0.75, 0.25, 0.2867], ["Ga", 0.5, 0.5, 0.2867], ["In", 0.75, 0.75, 0.2867], ["Sb", 0.1164, 0.375, 0.2389], ["Sb", 0.3836, 0.125, 0.2389], ["Sb", 0.1164, 0.875, 0.2389], ["Sb", 0.3836, 0.625, 0.2389], ["Sb", 0.6164, 0.375, 0.2389], ["Sb", 0.8836, 0.125, 0.2389], ["Sb", 0.6164, 0.875, 0.2389], ["Sb", 0.8836, 0.625, 0.2389], ["Ga", 0.0, 0.25, 0.1912], ["In", 0.25, 0.0, 0.1912], ["Ga", 0.0, 0.75, 0.1912], ["In", 0.25, 0.5, 0.1912], ["Ga", 0.5, 0.25, 0.1912], ["In", 0.75, 0.0, 0.1912], ["Ga", 0.5, 0.75, 0.1912], ["In", 0.75, 0.5, 0.1912], ["Sb", 0.1164, 0.125, 0.1434], ["Sb", 0.3836, 0.375, 0.1434], ["Sb", 0.1164, 0.625, 0.1434], ["Sb", 0.3836, 0.875, 0.1434], ["Sb", 0.6164, 0.125, 0.1434], ["Sb", 0.8836, 0.375, 0.1434], ["Sb", 0.6164, 0.625, 0.1434], ["Sb", 0.8836, 0.875, 0.1434], ["Ga", 0.999, 0.0002, 0.0965], ["In", 0.2396, 0.2604, 0.0943], ["Ga", 0.9986, 0.5026, 0.0951], ["In", 0.2478, 0.7522, 0.0959], ["Ga", 0.495, 0.0096, 0.0966], ["In", 0.7392, 0.2601, 0.0911], ["Ga", 0.5021, 0.5049, 0.0938], ["In", 0.745, 0.7533, 0.0928], ["Sb", 0.1207, 0.399, 0.0436], ["Sb", 0.3899, 0.147, 0.0504], ["Sb", 0.1236, 0.8856, 0.0469], ["Sb", 0.4043, 0.6605, 0.0483], ["Sb", 0.6137, 0.3964, 0.0397], ["Sb", 0.8957, 0.1361, 0.0498], ["Sb", 0.6056, 0.8891, 0.0454], ["Sb", 0.8821, 0.6244, 0.0427], ["Ga", 0.9764, 0.2903, 0.0008], ["In", 0.2677, 0.0166, 0.0038], ["Ga", 0.0346, 0.7313, 0.0062], ["In", 0.3025, 0.5103, 0.0047], ["Ga", 0.4658, 0.2904, 0.9952], ["In", 0.767, 0.9998, 0.0075], ["Ga", 0.4684, 0.8206, 0.9883], ["In", 0.7747, 0.4926, 0.985], ["O", 0.9722, 0.0061, 0.5161], ["Zr", 0.9855, 0.9123, 0.7541], ["Zr", 0.9495, 0.6265, 0.8294], ["Zr", 0.1468, 0.2094, 0.9266], ["O", 0.7442, 0.5818, 0.7435], ["O", 0.3123, 0.5174, 0.6979], ["O", 0.6623, 0.0515, 0.7025], ["Zr", 0.4988, 0.475, 0.6088], ["O", 0.1522, 0.0133, 0.6618], ["N", 0.558, 0.6315, 0.8623], ["Zr", 0.7045, 0.2507, 0.5934], ["Zr", 0.5139, 0.7436, 0.7405], ["N", 0.9819, 0.1828, 0.7964], ["Zr", 0.2659, 0.3687, 0.5901], ["N", 0.8726, 0.2473, 0.5976], ["O", 0.0218, 0.1753, 0.6649], ["O", 0.1737, 0.1992, 0.7167], ["O", 0.1056, 0.0314, 0.7567], ["O", 0.64, 0.5651, 0.6433], ["O", 0.1604, 0.2246, 0.6021], ["Zr", 0.688, 0.983, 0.7629], ["Zr", 0.7616, 0.4662, 0.7905], ["O", 0.4718, 0.7937, 0.7949], ["O", 0.8794, 0.4473, 0.6043], ["O", 0.8408, 0.9424, 0.5696], ["O", 0.9636, 0.7487, 0.5572], ["O", 0.8432, 0.9556, 0.785], ["O", 0.5194, 0.582, 0.7348], ["Zr", 0.5059, 0.6246, 0.9228], ["O", 0.5278, 0.9436, 0.7459], ["Zr", 0.9744, 0.3831, 0.5627], ["O", 0.5367, 0.2129, 0.6991], ["Zr", 0.5829, 0.715, 0.6331], ["Zr", 0.284, 0.6651, 0.6732], ["O", 0.3601, 0.5698, 0.9476], ["Zr", 0.8301, 0.286, 0.9322], ["O", 0.1252, 0.1262, 0.8768], ["Zr", 0.3815, 0.48, 0.7514], ["Zr", 0.1207, 0.6786, 0.9008], ["Zr", 0.9921, 0.3551, 0.7966], ["O", 0.3232, 0.402, 0.8512], ["Zr", 0.1974, 0.1634, 0.6561], ["O", 0.9482, 0.0211, 0.7117], ["N", 0.7589, 0.7407, 0.6376], ["Zr", 0.6468, 0.4866, 0.7038], ["O", 0.2816, 0.8903, 0.8002], ["Zr", 0.442, 0.9666, 0.5971], ["N", 0.0299, 0.8679, 0.6266], ["O", 0.0504, 0.3427, 0.7423], ["O", 0.9281, 0.5072, 0.7878], ["O", 0.7163, 0.2788, 0.6528], ["O", 0.5187, 0.2219, 0.9517], ["O", 0.3538, 0.1519, 0.6799], ["O", 0.8533, 0.0297, 0.8627], ["O", 0.9436, 0.7852, 0.7127], ["N", 0.398, 0.7444, 0.5222], ["O", 0.1234, 0.6514, 0.8222], ["N", 0.8335, 0.4108, 0.5106], ["Zr", 0.8422, 0.1894, 0.8372], ["O", 0.5743, 0.7884, 0.6866], ["Zr", 0.2484, 0.8802, 0.7341], ["N", 0.8941, 0.7541, 0.7947], ["Zr", 0.219, 0.5114, 0.8252], ["O", 0.7996, 0.5659, 0.8437], ["O", 0.2274, 0.5624, 0.8865], ["O", 0.9914, 0.7689, 0.8666], ["O", 0.7876, 0.9387, 0.9517], ["O", 0.2059, 0.7983, 0.8796], ["N", 0.1963, 0.6781, 0.6165], ["O", 0.0909, 0.6969, 0.9589], ["N", 0.7101, 0.8148, 0.5272], ["Zr", 0.1035, 0.0951, 0.8179], ["Zr", 0.3362, 0.6698, 0.5784], ["O", 0.9694, 0.6361, 0.6284], ["Zr", 0.9765, 0.0149, 0.65], ["N", 0.6275, 0.3988, 0.5742], ["O", 0.1676, 0.1001, 0.4977], ["O", 0.4223, 0.6376, 0.6406], ["O", 0.3546, 0.3717, 0.9755], ["O", 0.2475, 0.3439, 0.6577], ["Zr", 0.413, 0.3046, 0.6742], ["Zr", 0.0799, 0.6203, 0.5763], ["Zr", 0.152, 0.4391, 0.7017], ["O", 0.4945, 0.2579, 0.8551], ["N", 0.623, 0.865, 0.599], ["Zr", 0.7151, 0.4948, 0.8913], ["O", 0.4793, 0.3884, 0.7888], ["O", 0.1545, 0.3856, 0.9226], ["O", 0.6369, 0.1059, 0.5935], ["N", 0.9945, 0.267, 0.9452], ["O", 0.358, 0.7598, 0.724], ["Zr", 0.4485, 0.9385, 0.9106], ["Zr", 0.3128, 0.4298, 0.9143], ["O", 0.5128, 0.9848, 0.6531], ["O", 0.6839, 0.1477, 0.7679], ["N", 0.5204, 0.9594, 0.534], ["O", 0.3005, 0.2507, 0.9062], ["N", 0.8487, 0.4586, 0.9257], ["Zr", 0.5801, 0.2563, 0.7983], ["O", 0.3777, 0.9336, 0.9683], ["O", 0.8184, 0.9919, 0.6455], ["Zr", 0.7329, 0.9889, 0.9019], ["Zr", 0.0069, 0.4141, 0.8993], ["Zr", 0.1546, 0.8157, 0.8238], ["Zr", 0.678, 0.9802, 0.5589], ["O", 0.8646, 0.2391, 0.7095], ["O", 0.5361, 0.6458, 0.5779], ["O", 0.354, 0.3239, 0.7322], ["O", 0.0295, 0.4006, 0.6665], ["N", 0.6249, 0.6083, 0.4989], ["O", 0.7382, 0.846, 0.8658], ["N", 0.3678, 0.8324, 0.606], ["Zr", 0.887, 0.8738, 0.84], ["O", 0.4204, 0.326, 0.6134], ["O", 0.4576, 0.15, 0.7839], ["O", 0.0401, 0.9349, 0.8207], ["O", 0.6495, 0.5693, 0.9404], ["Zr", 0.1901, 0.1073, 0.5625], ["O", 0.6821, 0.2028, 0.8428], ["Zr", 0.9134, 0.137, 0.5538], ["Zr", 0.5976, 0.7765, 0.8369], ["O", 0.5768, 0.0311, 0.9081], ["O", 0.7783, 0.6118, 0.5715], ["O", 0.7604, 0.1608, 0.532], ["Zr", 0.5958, 0.2112, 0.9016], ["Zr", 0.8948, 0.3278, 0.6564], ["O", 0.1924, 0.6656, 0.5369], ["O", 0.8302, 0.3271, 0.9935], ["O", 0.6448, 0.4321, 0.8327], ["Zr", 0.4877, 0.0586, 0.7032], ["N", 0.2367, 0.1848, 0.8057], ["O", 0.1643, 0.9268, 0.56], ["Zr", 0.305, 0.1769, 0.7519], ["Zr", 0.709, 0.5003, 0.5387], ["O", 0.3715, 0.5643, 0.8051], ["O", 0.6623, 0.7614, 0.7786], ["O", 0.6061, 0.9639, 0.8154], ["O", 0.1825, 0.1112, 0.9676], ["O", 0.1172, 0.4485, 0.5839], ["O", 0.3867, 0.0456, 0.8608], ["Zr", 0.0173, 0.1699, 0.7289], ["O", 0.7461, 0.8716, 0.7193], ["O", 0.0015, 0.2473, 0.53], ["O", 0.1184, 0.8174, 0.7602], ["Zr", 0.4446, 0.9564, 0.8063], ["N", 0.9084, 0.2987, 0.8717], ["O", 0.801, 0.4658, 0.6775], ["O", 0.3406, 0.0166, 0.7374], ["Zr", 0.6916, 0.9208, 0.663], ["O", 0.2684, 0.2599, 0.5412], ["O", 0.4736, 0.4625, 0.8993], ["N", 0.1952, 0.8121, 0.6803], ["O", 0.4741, 0.8632, 0.8602], ["N", 0.2987, 0.0483, 0.6018], ["Zr", 0.4841, 0.4835, 0.8399], ["O", 0.8294, 0.327, 0.7969], ["O", 0.7469, 0.1491, 0.918], ["O", 0.5158, 0.4273, 0.6725], ["Zr", 0.2126, 0.8929, 0.6222], ["Zr", 0.0472, 0.736, 0.668], ["O", 0.1288, 0.5971, 0.6914], ["O", 0.0017, 0.5246, 0.5304], ["Zr", 0.8027, 0.7781, 0.5777], ["Zr", 0.8142, 0.5781, 0.6331], ["N", 0.3564, 0.5013, 0.579], ["O", 0.026, 0.0638, 0.59], ["N", 0.6654, 0.3653, 0.7443], ["Zr", 0.0106, 0.901, 0.5635], ["N", 0.5045, 0.7886, 0.9351], ["Zr", 0.3441, 0.2, 0.8527], ["O", 0.6778, 0.3449, 0.9103], ["O", 0.0882, 0.4158, 0.8395], ["Zr", 0.7025, 0.2244, 0.7119], ["Zr", 0.5493, 0.7631, 0.5375], ["O", 0.2174, 0.4689, 0.7654], ["Zr", 0.8001, 0.735, 0.7458], ["O", 0.004, 0.5717, 0.8854]]}, "structure_after_r2scan": {"lattice_angstrom": [[12.697, 0.0, 0.0], [0.0, 12.697, 0.0], [0.0, 0.0, 33.213]], "sites_fractional": [["Ga", 0.0516, 0.0307, 0.4724], ["In", 0.2317, 0.2426, 0.4807], ["Ga", 0.9407, 0.4868, 0.4825], ["In", 0.2622, 0.7432, 0.4893], ["Ga", 0.4956, 0.9832, 0.4818], ["In", 0.7816, 0.2647, 0.4825], ["Ga", 0.5353, 0.5395, 0.4642], ["In", 0.7319, 0.7311, 0.4742], ["Sb", 0.1002, 0.3785, 0.4359], ["Sb", 0.3879, 0.1289, 0.436], ["Sb", 0.1316, 0.8646, 0.4346], ["Sb", 0.3748, 0.6266, 0.4275], ["Sb", 0.6182, 0.3617, 0.4335], ["Sb", 0.8984, 0.1318, 0.4296], ["Sb", 0.6079, 0.87, 0.4274], ["Sb", 0.8833, 0.6295, 0.429], ["Ga", 0.0044, 0.2557, 0.3811], ["In", 0.2556, 0.0009, 0.3853], ["Ga", 0.0073, 0.755, 0.3827], ["In", 0.242, 0.4911, 0.3838], ["Ga", 0.4992, 0.2469, 0.3828], ["In", 0.7527, 0.0032, 0.3846], ["Ga", 0.4936, 0.7471, 0.3799], ["In", 0.7469, 0.4956, 0.3839], ["Sb", 0.1164, 0.125, 0.3345], ["Sb", 0.3836, 0.375, 0.3345], ["Sb", 0.1164, 0.625, 0.3345], ["Sb", 0.3836, 0.875, 0.3345], ["Sb", 0.6164, 0.125, 0.3345], ["Sb", 0.8836, 0.375, 0.3345], ["Sb", 0.6164, 0.625, 0.3345], ["Sb", 0.8836, 0.875, 0.3345], ["Ga", 0.0, 0.0, 0.2867], ["In", 0.25, 0.25, 0.2867], ["Ga", 0.0, 0.5, 0.2867], ["In", 0.25, 0.75, 0.2867], ["Ga", 0.5, 0.0, 0.2867], ["In", 0.75, 0.25, 0.2867], ["Ga", 0.5, 0.5, 0.2867], ["In", 0.75, 0.75, 0.2867], ["Sb", 0.1164, 0.375, 0.2389], ["Sb", 0.3836, 0.125, 0.2389], ["Sb", 0.1164, 0.875, 0.2389], ["Sb", 0.3836, 0.625, 0.2389], ["Sb", 0.6164, 0.375, 0.2389], ["Sb", 0.8836, 0.125, 0.2389], ["Sb", 0.6164, 0.875, 0.2389], ["Sb", 0.8836, 0.625, 0.2389], ["Ga", 0.0, 0.25, 0.1912], ["In", 0.25, 0.0, 0.1912], ["Ga", 0.0, 0.75, 0.1912], ["In", 0.25, 0.5, 0.1912], ["Ga", 0.5, 0.25, 0.1912], ["In", 0.75, 0.0, 0.1912], ["Ga", 0.5, 0.75, 0.1912], ["In", 0.75, 0.5, 0.1912], ["Sb", 0.1164, 0.125, 0.1434], ["Sb", 0.3836, 0.375, 0.1434], ["Sb", 0.1164, 0.625, 0.1434], ["Sb", 0.3836, 0.875, 0.1434], ["Sb", 0.6164, 0.125, 0.1434], ["Sb", 0.8836, 0.375, 0.1434], ["Sb", 0.6164, 0.625, 0.1434], ["Sb", 0.8836, 0.875, 0.1434], ["Ga", 0.9996, 0.9989, 0.0965], ["In", 0.2402, 0.2596, 0.0942], ["Ga", 0.9987, 0.5029, 0.0947], ["In", 0.2493, 0.7502, 0.0957], ["Ga", 0.4965, 0.0081, 0.0966], ["In", 0.7399, 0.2582, 0.0914], ["Ga", 0.5042, 0.5035, 0.0936], ["In", 0.7455, 0.7526, 0.0926], ["Sb", 0.1192, 0.3962, 0.0434], ["Sb", 0.3873, 0.1411, 0.0507], ["Sb", 0.1212, 0.8812, 0.0471], ["Sb", 0.4047, 0.6568, 0.0478], ["Sb", 0.6117, 0.3904, 0.0396], ["Sb", 0.8941, 0.132, 0.0498], ["Sb", 0.6035, 0.8849, 0.0455], ["Sb", 0.8784, 0.6207, 0.0425], ["Ga", 0.975, 0.2834, 0.0015], ["In", 0.2655, 0.0093, 0.0046], ["Ga", 0.033, 0.7258, 0.0067], ["In", 0.2997, 0.5049, 0.0053], ["Ga", 0.4612, 0.2826, 0.9956], ["In", 0.7656, 0.9948, 0.0073], ["Ga", 0.4665, 0.8122, 0.9883], ["In", 0.7736, 0.4859, 0.985], ["O", 0.9698, 0.0016, 0.5157], ["Zr", 0.9839, 0.9047, 0.7548], ["Zr", 0.9487, 0.618, 0.8306], ["Zr", 0.145, 0.2021, 0.9278], ["O", 0.7412, 0.5743, 0.7443], ["O", 0.3103, 0.5086, 0.6987], ["O", 0.6609, 0.0444, 0.7037], ["Zr", 0.4964, 0.4698, 0.6103], ["O", 0.15, 0.0066, 0.6612], ["N", 0.5593, 0.6222, 0.8634], ["Zr", 0.7032, 0.2442, 0.594], ["Zr", 0.5124, 0.7338, 0.7419], ["N", 0.9803, 0.1779, 0.7972], ["Zr", 0.2634, 0.3627, 0.591], ["N", 0.8711, 0.2399, 0.5981], ["O", 0.0201, 0.1689, 0.6654], ["O", 0.173, 0.1881, 0.7171], ["O", 0.1014, 0.0257, 0.7585], ["O", 0.6378, 0.5582, 0.6444], ["O", 0.1581, 0.2182, 0.6024], ["Zr", 0.687, 0.9764, 0.7639], ["Zr", 0.7608, 0.4586, 0.7909], ["O", 0.4711, 0.7875, 0.7961], ["O", 0.8776, 0.4393, 0.6052], ["O", 0.8395, 0.9379, 0.5699], ["O", 0.9621, 0.7436, 0.5574], ["O", 0.8434, 0.9488, 0.7857], ["O", 0.5172, 0.573, 0.7366], ["Zr", 0.5047, 0.6163, 0.9236], ["O", 0.5263, 0.9394, 0.7477], ["Zr", 0.9732, 0.3781, 0.563], ["O", 0.5346, 0.206, 0.7009], ["Zr", 0.5811, 0.7088, 0.6345], ["Zr", 0.2813, 0.6574, 0.6741], ["O", 0.3587, 0.5607, 0.9491], ["Zr", 0.8276, 0.2786, 0.9331], ["O", 0.1205, 0.1196, 0.8782], ["Zr", 0.3792, 0.4712, 0.7522], ["Zr", 0.12, 0.6709, 0.902], ["Zr", 0.9923, 0.3493, 0.7958], ["O", 0.3199, 0.3924, 0.8521], ["Zr", 0.1966, 0.1556, 0.6562], ["O", 0.9496, 0.0117, 0.7115], ["N", 0.7576, 0.7339, 0.6399], ["Zr", 0.6452, 0.4794, 0.7046], ["O", 0.2818, 0.8847, 0.8019], ["Zr", 0.4403, 0.9602, 0.5973], ["N", 0.0261, 0.8612, 0.6266], ["O", 0.0508, 0.3345, 0.7421], ["O", 0.9263, 0.501, 0.7877], ["O", 0.7156, 0.2704, 0.6535], ["O", 0.5157, 0.2147, 0.9529], ["O", 0.3531, 0.1443, 0.6799], ["O", 0.8496, 0.0234, 0.8631], ["O", 0.943, 0.7761, 0.714], ["N", 0.3975, 0.7406, 0.5236], ["O", 0.124, 0.645, 0.8242], ["N", 0.8349, 0.4059, 0.5117], ["Zr", 0.8408, 0.1827, 0.8372], ["O", 0.571, 0.7801, 0.6881], ["Zr", 0.2484, 0.8704, 0.7347], ["N", 0.8915, 0.7463, 0.796], ["Zr", 0.2181, 0.5049, 0.8261], ["O", 0.8008, 0.5554, 0.845], ["O", 0.2263, 0.5545, 0.8877], ["O", 0.9886, 0.7605, 0.8676], ["O", 0.7872, 0.9307, 0.9523], ["O", 0.2026, 0.793, 0.8813], ["N", 0.1949, 0.6758, 0.6172], ["O", 0.094, 0.687, 0.9609], ["N", 0.71, 0.8079, 0.5288], ["Zr", 0.1007, 0.0884, 0.8193], ["Zr", 0.3354, 0.6653, 0.5793], ["O", 0.9674, 0.63, 0.6283], ["Zr", 0.9746, 0.009, 0.6497], ["N", 0.6287, 0.3948, 0.5752], ["O", 0.1658, 0.0955, 0.4979], ["O", 0.42, 0.6315, 0.6422], ["O", 0.35, 0.3642, 0.9773], ["O", 0.2452, 0.336, 0.658], ["Zr", 0.4117, 0.297, 0.6748], ["Zr", 0.0788, 0.6153, 0.5766], ["Zr", 0.1509, 0.4316, 0.7017], ["O", 0.4933, 0.2538, 0.8566], ["N", 0.6247, 0.8562, 0.6005], ["Zr", 0.7129, 0.487, 0.8917], ["O", 0.4761, 0.3793, 0.7897], ["O", 0.1516, 0.3783, 0.9238], ["O", 0.6383, 0.0982, 0.5949], ["N", 0.9929, 0.2615, 0.9462], ["O", 0.3554, 0.7491, 0.7256], ["Zr", 0.4449, 0.9336, 0.9108], ["Zr", 0.31, 0.4219, 0.9151], ["O", 0.5114, 0.9778, 0.6535], ["O", 0.6841, 0.141, 0.7695], ["N", 0.5204, 0.9533, 0.5346], ["O", 0.2985, 0.2431, 0.9074], ["N", 0.8468, 0.4523, 0.9268], ["Zr", 0.5784, 0.2488, 0.7995], ["O", 0.3772, 0.9265, 0.9697], ["O", 0.8165, 0.9848, 0.6466], ["Zr", 0.7308, 0.981, 0.9024], ["Zr", 0.0039, 0.4061, 0.9001], ["Zr", 0.1545, 0.8096, 0.825], ["Zr", 0.6779, 0.9734, 0.5601], ["O", 0.8633, 0.2318, 0.7107], ["O", 0.5299, 0.6406, 0.5795], ["O", 0.3501, 0.3158, 0.7325], ["O", 0.0278, 0.393, 0.6669], ["N", 0.6228, 0.6057, 0.5005], ["O", 0.737, 0.8387, 0.867], ["N", 0.3649, 0.8282, 0.6074], ["Zr", 0.8861, 0.8657, 0.8409], ["O", 0.4184, 0.3205, 0.6141], ["O", 0.4542, 0.1431, 0.7868], ["O", 0.039, 0.9277, 0.8226], ["O", 0.647, 0.5599, 0.9418], ["Zr", 0.1889, 0.1023, 0.5627], ["O", 0.68, 0.1943, 0.8444], ["Zr", 0.9119, 0.132, 0.5535], ["Zr", 0.5978, 0.7695, 0.8376], ["O", 0.5748, 0.0232, 0.9099], ["O", 0.7751, 0.6071, 0.5725], ["O", 0.758, 0.1564, 0.5324], ["Zr", 0.5942, 0.2038, 0.9029], ["Zr", 0.8939, 0.319, 0.6569], ["O", 0.1928, 0.6605, 0.5375], ["O", 0.8293, 0.3211, 0.9947], ["O", 0.6434, 0.4236, 0.8334], ["Zr", 0.4858, 0.0514, 0.7034], ["N", 0.2349, 0.176, 0.8067], ["O", 0.1625, 0.9208, 0.5602], ["Zr", 0.3031, 0.168, 0.7526], ["Zr", 0.7096, 0.495, 0.5392], ["O", 0.3701, 0.5555, 0.8065], ["O", 0.6602, 0.7507, 0.7795], ["O", 0.607, 0.9546, 0.8166], ["O", 0.1783, 0.106, 0.97], ["O", 0.1159, 0.443, 0.5841], ["O", 0.3856, 0.0397, 0.8627], ["Zr", 0.0163, 0.1609, 0.7291], ["O", 0.7443, 0.8638, 0.7207], ["O", 0.0008, 0.2432, 0.5304], ["O", 0.1179, 0.8111, 0.762], ["Zr", 0.444, 0.949, 0.8074], ["N", 0.9039, 0.2897, 0.8741], ["O", 0.7998, 0.4591, 0.6786], ["O", 0.339, 0.0085, 0.7375], ["Zr", 0.6909, 0.9131, 0.6643], ["O", 0.2664, 0.2553, 0.5415], ["O", 0.4704, 0.4552, 0.9003], ["N", 0.1923, 0.8062, 0.6814], ["O", 0.4752, 0.8566, 0.8614], ["N", 0.2974, 0.043, 0.602], ["Zr", 0.4827, 0.4739, 0.8408], ["O", 0.8296, 0.3206, 0.7982], ["O", 0.7437, 0.1414, 0.9209], ["O", 0.5142, 0.4194, 0.6737], ["Zr", 0.2104, 0.8866, 0.6221], ["Zr", 0.0446, 0.73, 0.6682], ["O", 0.1274, 0.5899, 0.6914], ["O", 0.0009, 0.5205, 0.5309], ["Zr", 0.8024, 0.7725, 0.5801], ["Zr", 0.8121, 0.5696, 0.6341], ["N", 0.3536, 0.4969, 0.5813], ["O", 0.0238, 0.0578, 0.5897], ["N", 0.6642, 0.3584, 0.7454], ["Zr", 0.0086, 0.8953, 0.563], ["N", 0.5013, 0.78, 0.9355], ["Zr", 0.3428, 0.1951, 0.8532], ["O", 0.6754, 0.3376, 0.9117], ["O", 0.0837, 0.4109, 0.8401], ["Zr", 0.7016, 0.2165, 0.7128], ["Zr", 0.5498, 0.7527, 0.5378], ["O", 0.2153, 0.4617, 0.7667], ["Zr", 0.7992, 0.7265, 0.7462], ["O", 0.0025, 0.5649, 0.8871]]}, "definitions": "The barrier for holes is the channel's valence edge less the insulator's, and that for electrons is the insulator's conduction edge less the channel's. By our own rule, the glass's valence edge passes over one filled level for every 20 anions, which in oxides usually puts it 0.2 to 0.7 eV under the highest, and with nitrogen can put it further. Its conduction edge passes over up to as many empty levels that are spread over fewer than ten atoms.", "notes_on_the_results": {"caveats": ["The channel has next to no gap in this calculation, and any that the real one has would lower the barrier for electrons."]}, "run_times": ["r²SCAN and HSE06 on the channel's crystal in our DFT code (8 atoms): 296 s on 16 vCPUs (Intel Xeon).", "melt, quench and vibrations of the glass with PET-MAD, 6 runs (101 atoms): 2,112 to 2,162 s each on 4 vCPUs (AMD EPYC).", "r²SCAN relaxation of the glass in our DFT code, 6 runs (101 atoms): 88 to 740 s each on 16 vCPUs (AMD EPYC).", "levels of the glass in our DFT code, once with HSE06 and twice with dielectric-dependent PBE0, 6 runs (101 atoms): 194 to 850 s each on 16 vCPUs (AMD EPYC, Intel Xeon).", "melt and quench of the insulator on the channel with PET-MAD, 10 runs (265 atoms): 562 to 1,323 s each on 16 vCPUs (AMD EPYC, Intel Xeon).", "r²SCAN relaxation of the stack in our DFT code, 10 runs (265 atoms): 295 to 1,290 s each on 16 vCPUs (AMD EPYC, Intel Xeon)."]}